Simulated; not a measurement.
{"formula": "Cu3MgO4", "space_group": "Pmm2", "property": "magnetic ground state among collinear orders", "method": {"name": "r²SCAN+U (U = 3 eV on Cu)", "program": "dft", "known_error": "It can choose the wrong order, or give one to a crystal that really has none, and on three antiferromagnets of divalent Cu in our tests, r²SCAN with a U made the strongest coupling 1.3 to 1.9 times the measured one. Its competing phases and elements may have used one too. Put on one zero, their energies agreed within 0.13 meV per atom in nine of ten, but about one magnetic run in fifty ended in another state."}, "notes": ["The moments are spins alone, and a site's is that within a sphere whose radius is about 0.4 of its atom's shortest bond.", "A label such as Cu1 counts that element's sites, in the structure's order.", "In our tests on ten oxides and oxychlorides of divalent Cu, the gap in r²SCAN with a U missed measured ones by 0.4 eV on average, and was from 1.0 too narrow to 0.4 too wide."], "caution": "Some of these results are doubtful; see the notes after them.", "values": {"magnetic_order": "antiferromagnetic", "kind_of_order_is_decided_in_this_method": true, "net_moment_μB_per_formula_unit": 0.0, "site_moments_μB": {"Cu1": [0.69, -0.69], "Cu2": [0.63, -0.63], "Cu3": [0.63, -0.63], "Cu4": [0.64, -0.64], "Cu5": [0.63, -0.63], "O3": [0.07, -0.07], "O5": [0.06, -0.06], "O6": [0.06, -0.06], "O7": [0.06, -0.06]}, "list_of_orders": [{"order": "the ground state's order (spins opposed in half of the Cu3–Cu5 pairs at 2.80 Å, all of the Cu5–Cu5 pairs at 3.10 Å, all of the Cu4–Cu4 pairs at 3.16 Å, all of the Cu1–Cu1 pairs at 3.97 Å, all of the Cu2–Cu2 pairs at 3.97 Å, all of the Cu3–Cu3 pairs at 3.97 Å and all of the Cu4–Cu5 pairs at 6.32 Å)", "energy_meV_per_magnetic_atom": -71}, {"order": "spins opposed in half of the Cu3–Cu5 pairs at 2.80 Å, all of the Cu5–Cu5 pairs at 3.10 Å, none of the Cu4–Cu4 pairs at 3.16 Å, all of the Cu1–Cu1 pairs at 3.97 Å, all of the Cu2–Cu2 pairs at 3.97 Å, all of the Cu3–Cu3 pairs at 3.97 Å and all of the Cu4–Cu5 pairs at 6.32 Å", "energy_meV_per_magnetic_atom": -71}, {"order": "spins opposed in half of the Cu3–Cu5 pairs at 2.80 Å, none of the Cu5–Cu5 pairs at 3.10 Å, all of the Cu4–Cu4 pairs at 3.16 Å, all of the Cu1–Cu1 pairs at 3.97 Å, all of the Cu2–Cu2 pairs at 3.97 Å, all of the Cu3–Cu3 pairs at 3.97 Å and all of the Cu4–Cu5 pairs at 6.32 Å", "energy_meV_per_magnetic_atom": -71}, {"order": "parallel spins", "energy_meV_per_magnetic_atom": 0}]}, "structure": {"cell": {"a": 3.974, "b": 18.773, "c": 3.195}, "sites": [["Cu", "1a", 0, 0, 0], ["Cu", "2g", 0, 0.1686, 0.1819], ["Cu", "2g", 0, 0.332, 0.1832], ["Cu", "2h", 0.5, 0.083, 0.5468], ["Cu", "2h", 0.5, 0.4183, 0.5289], ["Mg", "1b", 0, 0.5, 0.9847], ["Mg", "2h", 0.5, 0.2504, 0.7274], ["O", "1c", 0.5, 0, 0.9134], ["O", "1d", 0.5, 0.5, 0.8948], ["O", "2g", 0, 0.0797, 0.4929], ["O", "2g", 0, 0.2504, 0.8167], ["O", "2g", 0, 0.4232, 0.4732], ["O", "2h", 0.5, 0.173, 0.2422], ["O", "2h", 0.5, 0.327, 0.2389]], "relaxed_in": "r²SCAN+U (U = 3 eV on Cu)", "starting_structure": "a calculated one from the Alexandria database"}, "ground_state": {"method": "r²SCAN+U", "program": "dft", "energy_above_hull_meV_per_atom": 39}, "notes_on_the_results": {"notes": ["By their coarse meshes of k-points, the list's energies can be several meV off.", "Spins are opposed in half of the Cu3–Cu5 pairs at 2.79 Å and in half of the Cu2–Cu4 pairs at 2.81 Å. The pairs that O bridges at over 140° are Cu–O–Cu at 3.97 Å (164 to 170°) and 4.10 Å (164°), all opposed; and Cu–O–Cu at 4.43 Å (164 to 165°) and 4.46 Å (165°), all parallel.", "This is the lowest state found from 53 collinear starts. The list's distances and energies, per Cu, are from rougher runs with fewer k-points, on the structure relaxed from parallel spins. With the two compared states relaxed and with the full k-points, this state lies 78 meV per Cu below parallel spins. The list leaves out further states, from −71 up.", "The electrons with a U may settle in several states, and this is the lowest that a search found in this cell."]}}